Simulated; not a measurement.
{"formula": "Ba3YMnS6", "space_group": "R-3c", "property": "magnetic moments under pressure", "method": {"name": "r²SCAN+rVV10, from cells of slightly less and more volume with the shape and atoms relaxed, at 0 K", "program": "dft", "known_error": "In our tests of r²SCAN on three strongly magnetic metals, the net moment's fall with pressure was within 12% of the measured one in two of them, but three times too small in YFe₂, and in 29 crystals whose d ln m/d ln V was 1 or more, another meta-GGA found no magnetic order in half, and typically differed by a factor of two in the rest."}, "notes": ["The remaining notes are on the crystal's structure and ground state.", "Without a U, r²SCAN+rVV10 can turn an insulating sulfide or selenide with moments into a metal, as r²SCAN did GaV₄S₈ in our tests, though most such metals had no gap in HSE06 either.", "r²SCAN+rVV10 can give a metal moments that are too large, or that the real one lacks, and can choose the wrong order."], "caution": "Some of these results are doubtful; see the notes after them.", "structure": {"cell": {"a": 11.977, "c": 13.544}, "sites": [["Ba", "18e", 0.379, 0, 0.25], ["Y", "6a", 0, 0, 0.25], ["Mn", "6b", 0, 0, 0], ["S", "36f", 0.0275, 0.1787, 0.3873]], "relaxed_in": "r²SCAN+rVV10", "starting_structure": "a guess, made by putting other elements into another crystal's structure, and relaxing or resizing it with learned potentials"}, "values": {"log_moment_slope_with_log_volume": 0.26, "hydrostatic_bulk_modulus_GPa": 56.7}, "ground_state": {"method": "r²SCAN+rVV10", "program": "dft", "energy_above_hull_meV_per_atom": 0, "magnetic_order": "ferromagnetic"}, "notes_on_the_results": {"notes": ["With 2% less and more volume (steps of 0.02 in ln V), and the shape and atoms relaxed, in the same magnetic order, the pressure changes by +1.18 and −1.08 GPa, which is a bulk modulus of 56.7 GPa. Each 1% of volume changes a by 0.37% and c by 0.26%.", "The integral of the spin density's size, which is 0.42 μB per atom, changes by −0.51% when squeezed and by +0.54% when stretched, so d ln m/d ln V is 0.26. The net moment doesn't change.", "Its elastic constants didn't settle whether the structure is mechanically stable, and these results are for it with its symmetry kept.", "The remaining notes are on the crystal's structure and ground state.", "The Mn ions lie on a symmetry axis and, by a rough count from the net moment, may have their d level partly filled. Uniform strains that split it led to no clearly lower state, but no run started from a Jahn–Teller distortion that alternates from ion to ion. So r²SCAN+rVV10 could have missed a gap that needs such a distortion, or an order of the orbitals or charges.", "The ground state's Fermi level lies about 0.3 eV above a gap of about 0.7 eV, with 2 electrons between them for every 22 atoms, and about 0.3 eV below a gap of about 0.9 eV, with 2 holes between them for every 22 atoms."]}, "run_times": {"this_property": ["r²SCAN+rVV10 relaxation in a fixed cell, 5 runs (22 atoms, 196 k-points, spin-polarised): from 30 s (1 step) to 55 s (3 steps) on 16 vCPUs (AMD EPYC), summing to 3.5 min."]}}